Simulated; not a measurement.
{"formula": "Sc3IrZn3Ge2", "space_group": "P-62m", "property": "surface energy and work function", "of": {"face": "(0 0 0 1)", "terminations": ["Sc3Ir, with Zn3Ge2 at 2.02 Å beneath it as cut", "Zn3Ge2, with Sc3Ir at 2.02 Å beneath it as cut"]}, "method": {"name": "r²SCAN on a slab", "program": "dft", "known_error": "In our r²SCAN tests, work functions were 0.2 eV too low on average and up to 0.7 (37 faces of 16 crystals), and five elements' mean surface energies within 21% of measurement; compounds' are untested."}, "notes": ["The surface stress is rough: in our test on one face of a metal, it went from 0.8 to 1.9 N/m with the mesh and the thickness.", "The cut breaks 23.5 Sc–Zn (3.08 to 3.11 Å), 15.7 Sc–Ge (2.85 Å) and 7.8 Ir–Zn (2.58 Å) bonds per nm², for the two new faces together.", "The slab's two sides differ, so its energy and stress are their means, and any pair of numbers is in the order of the terminations.", "The slab is bare and stoichiometric. A learned potential (PET-OMat) chose its cut and starting positions, from which r²SCAN relaxed it, with its middle held. A reconstruction may have been missed, and no other thickness was tried.", "The values leave out spin–orbit coupling."], "structure": {"cell": {"a": 6.646, "c": 4.047}, "sites": [["Sc", "3f", 0.4088, 0, 0], ["Ir", "1a", 0, 0, 0], ["Zn", "3g", 0.7581, 0, 0.5], ["Ge", "2d", "1/3", "2/3", 0.5]], "relaxed_in": "r²SCAN", "starting_structure": "a guess, made by putting other elements into another crystal's structure, and relaxing or resizing it with learned potentials", "slab": {"atoms": 27, "thickness_A": 12.1, "surface_cell": {"a": 6.65, "b": 6.65, "gamma": 120.0}}}, "values": {"mean_surface_energy_J_per_m2": 1.88, "work_function_eV": [4.06, 4.73], "mean_tensile_surface_stress_averaged_over_directions_N_per_m": 0.6, "outer_atoms_move_out_from_slab_middle_A": [{"Sc": -0.06, "Ir": -0.02}, {"Zn": -0.14, "Ge": 0.01}]}, "ground_state": {"method": "r²SCAN", "program": "dft", "energy_above_hull_meV_per_atom": 0, "magnetic_order": "none"}, "run_times": {"this_property": ["The learned potential PET-OMat, first guess at the structure, which DFT may not use (9 atoms): 6 s on 4 vCPUs (AMD EPYC).", "The learned potential PET-OMat, screening and relaxations of candidate slabs, 3 runs (at most 112 atoms): from 24 s (1 face) to 5.6 min (11 faces) on 16 vCPUs (AMD EPYC), summing to 6.8 min.", "r²SCAN relaxation in a fixed cell, 3 runs (cell with vacuum): from 10 s (27 atoms, 36 k-points, 4 steps) to 78 s (36 atoms, 36 k-points, 5 steps) on 16 vCPUs, summing to 2.2 min.", "r²SCAN single point, 3 runs (cell with vacuum): from 28 s (27 atoms, 81 k-points) to 75 s (36 atoms, 70 k-points) on 16 vCPUs (Intel Xeon), summing to 2.5 min.", "r²SCAN single point, 3 runs (9 atoms): from 28 s (1,377 k-points) to 98 s (1,512 k-points) on 4 vCPUs (Intel Xeon), summing to 3.1 min.", "Together these used 3.3 vCPU-hours.", "These runs were for 3 cuts of its faces together."]}}